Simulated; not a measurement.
{"formula": "TiTe2", "space_group": "P-3m1", "property": "relaxed structure and formation energy", "method": {"name": "r²SCAN+rVV10", "program": "dft", "known_error": "On layered crystals in our tests, it missed measured formation enthalpies by 0.08 eV per atom and volumes by 1.9% on average. Its competing phases and elements may have used one too. Put on one zero, their energies agreed within 0.13 meV per atom in nine of ten, but about one magnetic run in fifty ended in another state."}, "notes": ["A learned potential took the relaxation's first steps, and DFT finished it. No distortion of lower symmetry was looked for, except any that an order of spins or orbitals brings, so the crystal may be unstable against one.", "The values with spin–orbit coupling rest on a further run, with no atom moved. All the others leave it out.", "The hull is built from a list of measured and predicted phases of these elements, in the same method. Most of those were relaxed by a learned potential and then loosely by DFT, which in a few left the potential's cell as it was.", "In our tests the cohesive energies of 22 transition metals missed by 0.4 eV per atom on average, and a compound carries its elements' errors in proportion.", "The states at the Fermi level are averaged over about 0.1 eV.", "The formation energy is relative to ω-Ti (lower in r²SCAN+rVV10 than its usual form) and trigonal Te."], "values": {"formation_energy_eV_per_atom": -0.831, "energy_above_hull_meV_per_atom": 0, "cohesive_energy_eV_per_atom": 4.14, "band_gap_eV": 0.0, "states_at_fermi_level_per_eV_per_atom": 0.42, "unenhanced_sommerfeld_coefficient_mJ_per_K2_per_mol_of_atoms": 0.98, "density_g_per_cm3": 6.14, "volume_Å3_per_atom": 27.32, "magnetic_order": "none", "formation_energy_with_spin_orbit_eV_per_atom": -0.828, "band_gap_with_spin_orbit_eV": 0.0, "states_at_fermi_level_with_spin_orbit_per_eV_per_atom": 0.44, "dimensions_of_bonding": 2, "is_polar": false, "nearest_neighbours_Å": {"Ti–Te": 2.77}, "neighbours": {"Ti": "6 Te at 2.77 Å [TiTe₆ octahedron, angles 86 to 94°]", "Te": "3 Ti at 2.77 Å"}, "shortest_distances_of_other_pairs_Å": {"Ti–Ti": 3.78}, "lowest_mixture_of_other_formulas": [{"formula": "Ti13Te24", "space_group": "P-1", "share_of_atoms": 0.902, "formation_energy_eV_per_atom": -0.838, "structure_is_by_analogy": true}, {"formula": "TiTe5", "space_group": "Cmcm", "share_of_atoms": 0.098, "formation_energy_eV_per_atom": -0.41, "structure_is_by_analogy": true}], "energy_above_that_mixture_meV_per_atom": -35}, "measured": ["Measured at an unlisted temperature: a = 3.777 Å and c = 6.498 Å (Arnaud and Chevreton, Journal of Solid State Chemistry, 1981; COD 1008063). The relaxed volume is 2.1% larger. In the measured cell, the relaxed fractional coordinates put every atom within 0.05 Å of its measured place.", "The measured bulk modulus is 28.6 GPa, by x-ray diffraction under pressure, on a polycrystal (Rajaji et al., arXiv:1709.00815, 2017).", "The measured slope of the bulk modulus with pressure is 7.19, by x-ray diffraction under pressure, on a polycrystal (Rajaji et al., arXiv:1709.00815, 2017).", "The measured binding energy of the core level of its Ti atoms is 454.9 eV, for the 2p3/2 line, counted from the Fermi level, at room temperature, by x-ray photoemission, on a cleaved single crystal (Shkvarin et al., arXiv:1106.1737, 2011).", "Measured: band gap 0 eV (metallic, no gap).", "Measured: cohesive energy 3.84 eV per atom (heats of formation).", "Measured: density 6.34 g/cm³ (hexagonal).", "Measured: density 6.26 g/cm³ (CdI2 type, X-ray diffraction).", "Measured: density 6.24 g/cm³.", "Measured: formation enthalpy -50.9 kcal/mol.", "Measured: formation enthalpy -50.9 kcal/mol, or -0.736 eV/atom.", "Measured: volume 26.76 Å³/atom (diffraction)."], "structure": {"cell": {"a": 3.78, "c": 6.622}, "sites": [["Ti", "1a", 0, 0, 0], ["Te", "2d", "1/3", "2/3", 0.2565]], "relaxed_in": "r²SCAN+rVV10", "before_relaxation": {"source": "a measured one from the Crystallography Open Database", "space_group": "P-3m1", "cell": {"a": 3.777, "c": 6.498}, "sites": [["Ti", "1a", 0, 0, 0], ["Te", "2d", "1/3", "2/3", 0.2628]]}}, "notes_on_the_results": {"notes": ["Through its 6 Te, Ti shares edges with 6 Ti.", "The strongest bonds, judged by their lengths, form layers, and the shortest contact between those is Te–Te at 3.89 Å.", "Only estimates put some other structures of this formula higher, so one may still be lower. They rest on stored DFT results in the DFT code's r²SCAN, shifted by a fit to the scale of the DFT code's r²SCAN+rVV10. Only the shift depends on structures that a learned potential relaxed. The nearest are in space groups C2/m and R-3m, and are estimated to lie about 40 and 45 meV per atom higher.", "The relaxed crystal is itself among the listed phases, one from the Materials Project, and the Materials Project or the COD lists a sample in its space group.", "No lower state came from starting with parallel spins. The first, coarse run had moments, which died in the relaxation."]}, "run_times": {"relaxation_and_ground_state": ["r²SCAN+rVV10 single point, 4 runs (3 atoms): from 6 s (450 k-points, light settings) to 8 s (450 k-points, spin-polarised, light settings) on 4 vCPUs (AMD EPYC), summing to 28 s.", "r²SCAN+rVV10 relaxation, 3 runs (3 atoms): from 9 s to 12 s (both of those: 576 k-points, spin-polarised, 6 steps) on 16 vCPUs (AMD EPYC), summing to 32 s.", "r²SCAN+rVV10 single point with band energies (3 atoms, 648 k-points, bands at 320 k-points): 15 s on 4 vCPUs (AMD EPYC).", "r²SCAN+rVV10 single point with density of states (3 atoms, 2,025 k-points): 15 s on 4 vCPUs (AMD EPYC).", "r²SCAN+rVV10+SOC single point with density of states (3 atoms, 2,025 k-points): 11 s on 16 vCPUs (AMD EPYC).", "Together these used 15 vCPU-minutes."]}}